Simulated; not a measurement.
{"formula": "TlC3H2Se", "space_group": "P-1", "property": "Bader charges", "method": {"name": "r²SCAN, with Bader's analysis of the density", "program": "our DFT code", "known_error": "In our tests on over 100 crystals, our DFT code's and VASP's mean charges of an element differed by 0.01 e in the median, and by about 0.3 e at most, in perchlorates, where our DFT code's match a calculation with all the electrons."}, "notes": ["Sites are numbered by element in the order of the structure's list, and are given only where an element's atoms differ by 0.05 e or more.", "A Bader charge is not an oxidation state: in a salt it's usually smaller, and in an alloy it also counts how the atoms share the space.", "Our own script averages the atoms' charges, and gives any maximum of the density on a bond between two like atoms of a non-metal or metalloid to those atoms.", "The values leave out spin–orbit coupling.", "The remaining notes are on the crystal's structure and ground state.", "The gap in r²SCAN is typically 20 to 30% too narrow, by our tests.", "With spin–orbit coupling a gap in r²SCAN is usually too narrow, so it needn't be nearer the real one than the gap without."], "structure": {"cell": {"a": 6.749, "b": 7.004, "c": 9.885, "alpha": 71.04, "beta": 86.13, "gamma": 88.98}, "sites": [["Tl", "2i", 0.0511, 0.1006, 0.1414], ["Tl", "2i", 0.4837, 0.4019, 0.852], ["C", "2i", 0.0201, 0.519, 0.3531], ["C", "2i", 0.1164, 0.3635, 0.5962], ["C", "2i", 0.1361, 0.3817, 0.4516], ["C", "2i", 0.3615, 0.8668, 0.5905], ["C", "2i", 0.3793, 0.8878, 0.4453], ["C", "2i", 0.4819, 0.9782, 0.6476], ["H", "2i", 0.2088, 0.2561, 0.67], ["H", "2i", 0.2518, 0.7623, 0.6594], ["H", "2i", 0.2423, 0.287, 0.4163], ["H", "2i", 0.2845, 0.7975, 0.4054], ["Se", "2i", 0.0479, 0.5431, 0.1538], ["Se", "2i", 0.4515, 0.9539, 0.8468]], "relaxed_in": "r²SCAN", "starting_structure": "a measured one from the Crystallography Open Database"}, "values": {"mean_charges_e": {"Tl": 0.57, "C": -0.11, "H": 0.05, "Se": -0.35}, "charges_of_unlike_sites_e": {"C1": -0.24, "C2": -0.05, "C3": -0.04, "C4": -0.05, "C5": -0.04, "C6": -0.24}, "mean_basin_volumes_Å3": {"Tl": 32.8, "C": 11.2, "H": 5.9, "Se": 30.7}}, "ground_state": {"method": "r²SCAN", "program": "our DFT code", "energy_above_hull_meV_per_atom": 188, "magnetic_order": "none"}, "run_times": {"this_property": ["Our DFT code, r²SCAN single point with Bader charges (28 atoms, 96 k-points): 20 s on 16 vCPUs (AMD EPYC)."]}}